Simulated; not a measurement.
{"formula": "Ce3Al", "space_group": "P6_3/mmc", "property": "magnetic moments under pressure", "method": {"name": "r²SCAN, from cells of slightly less and more volume with the shape and atoms relaxed, at 0 K", "program": "dft", "known_error": "In our tests of r²SCAN on three strongly magnetic metals, the net moment's fall with pressure was within 12% of the measured one in two of them, but three times too small in YFe₂, and in 29 crystals whose d ln m/d ln V was 1 or more, another meta-GGA found no magnetic order in half, and typically differed by a factor of two in the rest."}, "notes": ["The remaining notes are on the crystal's structure and ground state.", "A real form can lie above another if it is made at high pressure or temperature. DFT can also misrank two forms, as r²SCAN puts rutile above anatase, and hcp Co above bcc.", "r²SCAN leaves the 4f electron of trivalent Ce at the Fermi level, which can make an insulator a metal. A partly filled 4f shell has several states in r²SCAN, and a calculation can end in one that is up to 0.1 eV per atom above the lowest.", "r²SCAN can give a metal moments that are too large, or that the real one lacks, and can choose the wrong order."], "caution": "Some of these results are doubtful; see the notes after them.", "values": {"log_moment_slope_with_log_volume": 2.21, "hydrostatic_bulk_modulus_GPa": 39.2}, "structure": {"cell": {"a": 6.764, "c": 5.336}, "sites": [["Ce", "6h", 0.8164, 0.6328, 0.25], ["Al", "2c", "1/3", "2/3", 0.25]], "relaxed_in": "r²SCAN", "starting_structure": "a measured one from the Crystallography Open Database"}, "ground_state": {"method": "r²SCAN", "program": "dft", "energy_above_hull_meV_per_atom": 17, "magnetic_order": "antiferromagnetic", "kind_of_order_is_decided_in_this_method": false}, "notes_on_the_results": {"notes": ["With 2% less and more volume (steps of 0.02 in ln V), and the shape and atoms relaxed, in the same magnetic order, the pressure changes by +0.82 and −0.75 GPa, which is a bulk modulus of 39.2 GPa. Each 1% of volume changes a by 0.31% and c by 0.38%.", "The integral of the spin density's size, which is 0.72 μB per atom, changes by −4.44% when squeezed and by +4.41% when stretched, so d ln m/d ln V is 2.21.", "Its elastic constants give a hydrostatic bulk modulus of 37.2 GPa instead, so the modulus and any slopes are rough.", "The remaining notes are on the crystal's structure and ground state.", "Its volume ends 10% smaller than in the measured structure from which it began, which is beyond the usual error.", "The crystal lies 17 meV per atom above another structure of this formula, one from the Materials Project in space group Pm-3m.", "The magnetic order is undecided, since the lowest states are too close to rank with confidence."]}, "run_times": {"this_property": ["r²SCAN relaxation in a fixed cell, 7 runs (16 atoms, 288 k-points, spin-polarised): from 89 s (1 step) to 2.7 min (3 steps) on 16 vCPUs (AMD EPYC), summing to 15 min."]}}